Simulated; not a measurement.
{"material": "amorphous SiO₂/largely crystalline HfO₂ with an oxide layer of 75% Ba and 25% Yb", "family": "dipole layers between amorphous silica and largely crystalline hafnia", "design": {"dopant": "Yb", "codopant": "Ba", "share": 75}, "added_cations_1e14_per_cm2": {"Ba": 5.44, "Yb": 1.81}, "method": "Learned potentials made this structure. NEP89 quenched the two films, and PET-MAD relaxed them, and then, with every mass set to 25 u, melted the middle of the stack at 5000 K, held it at 3200 K for 4.5 ps, cooled it to 1400 K in 9 ps and then to 100 K, and relaxed it. r²SCAN in VASP at 420 eV (PAW, Γ point, dipole correction) then relaxed it for up to 12 steps, towards 0.12 eV/Å. Atoms tagged 0 stayed where the potentials put them, and those tagged 2 moved as one body. A threshold shift is the vacuum step of a blank, which is the same stack with a layer of HfO₂, less this stack's. The learned potential is poor for open 4f shells, so it melted Lu in place of Yb, and only the DFT relaxation tells the two apart. There Yb is trivalent, with its 4f electrons held in the core, so their levels are left out of the gap. Our DFT code has no PAW file of Eu, Gd or Yb with 4f in the core, so VASP calculated these cells. The undoped ones are our DFT code's.", "check_against_measurements": "This method missed its check: for six elements, differences between mean shifts were 0.32 V off, where 0.25 was allowed and predicting no change gives 0.44. That supports a large change's direction, and not its size. The other quantities are unchecked. No measured shift was compared for Ba. No measured shift was compared for Yb.", "limits": "There is no silicon channel, gate metal or fixed charge, and the layer was put at the interface by hand. The potentials have no explicit long-range electrostatics. PET-MAD's energies favour large dipoles more than r²SCAN's do, so it probably exaggerates differences between layers. The slab's free faces can set its gap. The melt's height is fixed by an assumed volume for each oxide, which the added thickness mostly repeats.", "note": "This is one small glass. Its step scatters from glass to glass by 0.6 to 1.2 V, depending on the layer, so only the mean of many is a prediction. A state's shares are of its weight inside VASP's PAW spheres, and another division would give other shares.", "zero_of_the_shifts": "The blank only adds HfO₂ to HfO₂, which should shift nothing, yet its vacuum step lies 0.26 ± 0.05 V from that of the stack with no layer, for an unknown cause. So the zero of these shifts is unsure by about that much, and those from the blank were mostly more negative than the measured ones.", "threshold_shift_of_all_cells_V": {"mean": -1.179, "standard_error": 0.086, "cells": 127, "mean_from_the_stack_with_no_layer": -0.911}, "r2SCAN": {"vacuum_step_hafnia_less_silica_eV": -1.849, "slab_gap_eV": 2.718, "highest_filled_state_shares": {"Si": 0.01, "O": 0.98, "Hf": 0.0, "Ba": 0.01, "Yb": 0.0}, "lowest_empty_state_shares": {"Si": 0.0, "O": 0.18, "Hf": 0.82, "Ba": 0.0, "Yb": 0.0}, "threshold_shift_V": 0.689, "largest_force_left_eV_per_angstrom": 0.212, "dopants": {"Ba": {"effective_coordination_number": 5.37, "oxygen_bond_angstrom": 2.691, "share_of_its_oxygens_on_Si": 0.77, "share_of_its_oxygens_on_Hf": 0.33}, "Yb": {"effective_coordination_number": 5.63, "oxygen_bond_angstrom": 2.214, "share_of_its_oxygens_on_Si": 0.75, "share_of_its_oxygens_on_Hf": 0.42}}, "Si_O_Si_bridges": 38, "oxygens_on_one_Si": 20, "O_O_bonds": 0}, "structure_from_the_learned_potentials": {"cell_angstrom": [10.5, 10.5, 30.0], "elements": "Si Si O O Si O Si O Si Si O O O O O O Si O O Si O O Si O O O O O Si O O O O Si O O Si Si O O Si O Si Si O O Si Si O O O O O O Si O O O O O O O Si O O Si O Si Si O O Si O O O O O O Hf O Hf O O O Hf O O O O O O O Hf O O Hf O O O Hf O Hf Hf Hf Hf O Hf O Hf Hf O Hf O O O O O Hf O O Hf Hf O O Hf Hf O O O O O O O O O Hf Hf O O O Hf O Hf Hf O Ba O O O O Yb O Ba O O Ba Ba Ba O Ba Yb", "tags": "01010000111000011101111001001111111001100001110001010110001110011110111022211112211121111122122211112122122121122121211221212111121112221121111211111111111111111", "positions_angstrom": [[4.026, 0.804, 6.188], [7.553, 2.916, 15.228], [7.85, 9.579, 5.342], [5.548, 7.765, 9.498], [6.425, 9.243, 6.1], [7.815, 1.216, 8.556], [9.622, 6.257, 6.017], [5.628, 2.714, 8.835], [8.789, 8.045, 10.474], [2.709, 1.56, 13.799], [1.777, 6.21, 12.892], [0.784, 2.546, 5.497], [5.471, 4.987, 5.548], [0.204, 5.222, 5.317], [9.85, 6.064, 7.636], [2.382, 7.917, 10.884], [6.704, 1.904, 9.724], [1.785, 9.539, 9.077], [6.724, 6.075, 7.609], [6.467, 6.547, 9.148], [0.031, 4.64, 9.878], [0.917, 5.182, 15.335], [2.044, 3.964, 15.276], [9.876, 7.841, 5.67], [8.093, 5.905, 5.508], [7.422, 2.642, 10.901], [2.8, 4.302, 5.436], [1.184, 4.244, 7.51], [10.437, 6.541, 15.56], [5.241, 1.048, 10.519], [1.496, 6.658, 8.749], [3.942, 3.488, 10.427], [6.083, 3.587, 15.687], [4.82, 4.058, 9.115], [5.804, 5.157, 9.761], [3.598, 0.368, 7.722], [8.024, 10.09, 8.466], [1.413, 8.034, 9.579], [8.637, 8.188, 12.12], [4.524, 2.376, 6.032], [1.084, 0.961, 5.8], [5.212, 10.276, 5.716], [9.383, 9.387, 5.912], [6.1, 7.82, 15.45], [8.086, 3.444, 13.861], [1.559, 0.489, 14.182], [1.238, 4.073, 5.898], [2.177, 0.593, 8.51], [4.113, 4.438, 7.689], [7.259, 8.104, 14.312], [6.049, 7.687, 5.701], [10.385, 8.104, 10.243], [2.629, 0.649, 5.32], [8.16, 9.469, 9.957], [8.178, 7.142, 13.355], [6.734, 9.429, 7.702], [9.28, 9.691, 7.517], [1.032, 0.646, 7.388], [7.974, 6.81, 9.854], [3.285, 1.558, 12.23], [7.373, 1.294, 15.272], [10.432, 10.447, 5.219], [4.257, 4.004, 6.132], [9.55, 6.766, 14.171], [9.458, 6.419, 16.831], [3.79, 1.864, 10.714], [3.992, 1.378, 14.75], [0.467, 5.274, 8.53], [2.954, 6.979, 12.106], [3.246, 8.232, 13.224], [2.483, 1.502, 9.78], [6.55, 6.152, 6.015], [5.552, 9.807, 23.969], [8.018, 8.388, 22.627], [3.003, 9.93, 24.082], [8.555, 3.195, 16.51], [6.636, 6.836, 16.676], [0.305, 1.289, 22.074], [5.169, 5.264, 16.488], [0.026, 9.958, 24.125], [9.854, 1.384, 23.772], [1.472, 1.253, 18.363], [1.497, 10.002, 20.432], [7.544, 5.911, 12.641], [9.621, 4.721, 23.64], [4.343, 6.659, 19.718], [6.754, 1.079, 18.118], [0.26, 8.206, 22.046], [1.488, 4.792, 18.442], [6.482, 2.952, 19.944], [3.114, 6.588, 24.01], [8.042, 4.536, 22.456], [2.626, 2.934, 18.484], [0.618, 3.047, 23.919], [8.487, 6.413, 24.1], [6.774, 9.992, 22.399], [3.939, 2.912, 20.133], [4.201, 1.644, 17.873], [5.435, 4.963, 21.97], [2.732, 6.403, 18.558], [5.582, 1.332, 22.164], [5.59, 8.271, 19.84], [4.257, 8.27, 23.521], [1.947, 3.043, 22.393], [8.19, 10.19, 18.912], [2.77, 8.297, 22.106], [1.659, 9.994, 22.476], [1.493, 6.555, 20.359], [4.309, 1.084, 23.773], [0.314, 1.1, 19.974], [0.26, 4.836, 21.976], [9.679, 8.063, 23.677], [0.427, 6.473, 23.981], [3.663, 6.892, 16.874], [2.848, 4.835, 22.166], [9.184, 1.648, 18.884], [5.835, 1.774, 24.781], [5.357, 4.691, 19.922], [9.396, 10.033, 20.487], [8.705, 2.993, 24.481], [6.983, 6.362, 22.583], [0.16, 5.001, 19.931], [8.093, 0.903, 23.051], [1.67, 8.063, 18.35], [4.377, 4.971, 23.675], [8.034, 6.4, 18.33], [4.057, 4.593, 18.141], [1.028, 7.754, 15.474], [4.457, 9.788, 19.255], [3.533, 3.048, 23.844], [9.563, 6.83, 19.642], [6.845, 6.331, 20.318], [8.951, 4.479, 19.071], [5.606, 6.8, 23.957], [2.787, 1.179, 22.252], [1.741, 6.498, 22.412], [7.787, 3.023, 18.365], [5.522, 8.289, 21.846], [6.065, 4.326, 24.461], [1.156, 3.023, 20.297], [5.19, 1.258, 19.652], [6.664, 10.228, 20.398], [0.275, 8.462, 19.717], [6.894, 2.841, 23.542], [9.898, 9.537, 18.083], [2.831, 9.779, 17.07], [1.924, 3.05, 13.924], [7.286, 8.358, 18.659], [3.495, 4.694, 15.252], [4.331, 6.279, 11.851], [5.524, 0.903, 16.105], [5.457, 9.231, 15.905], [0.713, 8.921, 12.988], [5.143, 6.648, 14.8], [1.883, 2.968, 16.512], [10.348, 1.277, 16.17], [9.668, 4.157, 12.053], [5.702, 4.265, 12.596], [6.584, 4.839, 18.131], [5.382, 8.863, 11.588], [2.886, 6.785, 14.796]]}, "structure_after_r2SCAN": {"cell_angstrom": [10.5, 10.5, 30.0], "elements": "Si Si O O Si O Si O Si Si O O O O O O Si O O Si O O Si O O O O O Si O O O O Si O O Si Si O O Si O Si Si O O Si Si O O O O O O Si O O O O O O O Si O O Si O Si Si O O Si O O O O O O Hf O Hf O O O Hf O O O O O O O Hf O O Hf O O O Hf O Hf Hf Hf Hf O Hf O Hf Hf O Hf O O O O O Hf O O Hf Hf O O Hf Hf O O O O O O O O O Hf Hf O O O Hf O Hf Hf O Ba O O O O Yb O Ba O O Ba Ba Ba O Ba Yb", "tags": "01010000111000011101111001001111111001100001110001010110001110011110111022211112211121111122122211112122122121122121211221212111121112221121111211111111111111111", "positions_angstrom": [[4.026, 0.804, 6.188], [7.553, 2.801, 15.241], [7.85, 9.579, 5.342], [5.576, 7.794, 9.478], [6.425, 9.243, 6.1], [7.815, 1.216, 8.556], [9.622, 6.257, 6.017], [5.628, 2.714, 8.835], [8.808, 8.031, 10.47], [2.735, 1.476, 13.797], [2.074, 6.068, 12.971], [0.784, 2.546, 5.497], [5.471, 4.987, 5.548], [0.204, 5.222, 5.317], [9.85, 6.064, 7.636], [2.349, 7.87, 10.951], [6.669, 1.856, 9.707], [1.818, 9.527, 9.092], [6.724, 6.075, 7.609], [6.47, 6.554, 9.146], [0.025, 4.659, 9.886], [1.019, 5.111, 15.392], [2.14, 3.893, 15.322], [9.876, 7.841, 5.67], [8.093, 5.905, 5.508], [7.393, 2.542, 10.922], [2.8, 4.302, 5.436], [1.184, 4.244, 7.51], [10.517, 6.453, 15.548], [5.23, 1.02, 10.46], [1.507, 6.648, 8.758], [3.948, 3.48, 10.426], [6.084, 3.376, 15.828], [4.823, 4.062, 9.113], [5.812, 5.156, 9.757], [3.598, 0.368, 7.722], [8.024, 10.09, 8.466], [1.437, 8.021, 9.599], [8.673, 8.139, 12.126], [4.524, 2.376, 6.032], [1.084, 0.961, 5.8], [5.212, 10.276, 5.716], [9.383, 9.387, 5.912], [6.206, 7.685, 15.488], [7.99, 3.471, 13.902], [1.483, 0.481, 14.059], [1.238, 4.073, 5.898], [2.177, 0.593, 8.51], [4.113, 4.438, 7.689], [7.37, 7.953, 14.358], [6.049, 7.687, 5.701], [10.399, 8.114, 10.236], [2.629, 0.649, 5.32], [8.17, 9.464, 9.964], [8.266, 7.035, 13.333], [6.734, 9.429, 7.702], [9.28, 9.691, 7.517], [1.032, 0.646, 7.388], [7.983, 6.81, 9.841], [3.352, 1.539, 12.245], [7.394, 1.177, 15.194], [10.432, 10.447, 5.219], [4.257, 4.004, 6.132], [9.654, 6.659, 14.136], [9.525, 6.32, 16.813], [3.793, 1.856, 10.711], [3.957, 1.16, 14.802], [0.467, 5.274, 8.53], [3.093, 7.005, 12.144], [3.315, 8.238, 13.289], [2.471, 1.493, 9.797], [6.55, 6.152, 6.015], [5.719, 9.629, 23.96], [8.184, 8.21, 22.618], [3.169, 9.753, 24.073], [8.599, 3.019, 16.511], [6.72, 6.697, 16.727], [0.47, 1.11, 22.077], [5.253, 5.133, 16.544], [0.192, 9.781, 24.116], [10.02, 1.206, 23.763], [1.578, 1.113, 18.368], [1.614, 9.838, 20.437], [7.63, 5.828, 12.582], [9.788, 4.544, 23.63], [4.497, 6.507, 19.749], [6.869, 0.928, 18.112], [0.421, 8.028, 22.046], [1.62, 4.643, 18.484], [6.597, 2.789, 19.942], [3.28, 6.41, 24.001], [8.209, 4.358, 22.446], [2.74, 2.782, 18.511], [0.784, 2.869, 23.91], [8.653, 6.236, 24.091], [6.94, 9.814, 22.39], [4.061, 2.75, 20.164], [4.303, 1.49, 17.914], [5.61, 4.778, 21.972], [2.864, 6.249, 18.613], [5.748, 1.154, 22.154], [5.74, 8.116, 19.849], [4.424, 8.093, 23.512], [2.114, 2.865, 22.384], [8.315, 10.05, 18.926], [2.936, 8.12, 22.097], [1.825, 9.816, 22.467], [1.629, 6.378, 20.378], [4.476, 0.906, 23.764], [0.432, 0.936, 19.977], [0.417, 4.668, 21.974], [9.846, 7.885, 23.668], [0.593, 6.296, 23.972], [3.785, 6.769, 16.945], [3.014, 4.658, 22.157], [9.283, 1.502, 18.935], [6.001, 1.597, 24.772], [5.491, 4.53, 19.939], [9.513, 9.868, 20.504], [8.871, 2.816, 24.472], [7.15, 6.185, 22.574], [0.281, 4.844, 19.938], [8.259, 0.726, 23.042], [1.775, 7.882, 18.39], [4.543, 4.794, 23.666], [8.161, 6.244, 18.337], [4.176, 4.446, 18.198], [1.096, 7.68, 15.491], [4.597, 9.622, 19.283], [3.7, 2.87, 23.835], [9.71, 6.656, 19.63], [6.998, 6.174, 20.349], [9.092, 4.316, 19.047], [5.772, 6.622, 23.948], [2.954, 1.002, 22.243], [1.907, 6.32, 22.403], [7.9, 2.874, 18.375], [5.675, 8.142, 21.846], [6.232, 4.149, 24.452], [1.291, 2.848, 20.31], [5.32, 1.102, 19.655], [6.804, 10.075, 20.393], [0.384, 8.3, 19.738], [7.061, 2.663, 23.532], [10.043, 9.417, 18.127], [2.92, 9.62, 17.143], [2.036, 2.993, 13.971], [7.447, 8.198, 18.699], [3.59, 4.626, 15.322], [4.529, 6.463, 11.799], [5.579, 0.8, 16.121], [5.569, 9.099, 15.951], [0.739, 8.834, 12.987], [5.239, 6.514, 14.845], [1.987, 2.882, 16.557], [10.446, 1.174, 16.179], [9.494, 3.905, 11.904], [5.645, 4.346, 12.628], [6.702, 4.697, 18.168], [5.488, 8.924, 11.576], [2.988, 6.739, 14.848]]}, "run_times": ["melt and quench of 2 cells with the learned potential PET-MAD, 64 runs (161 atoms): 2,278 to 5,481 s each on 4 vCPUs (AMD EPYC, Intel Xeon).", "r²SCAN relaxation in VASP, 127 runs (161 atoms): 1,347 to 9,140 s each on 16 vCPUs (AMD EPYC, Intel Xeon).", "HSE06 single point in VASP, 4 runs (161 atoms): 1,898 to 2,344 s each on 16 vCPUs (AMD EPYC)."]}